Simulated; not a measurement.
{"material": "amorphous SiO₂/largely crystalline HfO₂ with an oxide layer of 75% Al and 25% Ag", "family": "dipole layers between amorphous silica and largely crystalline hafnia", "design": {"dopant": "Al", "codopant": "Ag", "share": 25}, "added_cations_1e14_per_cm2": {"Ag": 1.81, "Al": 5.44}, "method": "Learned potentials made this structure. NEP89 quenched the two films, and PET-MAD relaxed them, and then, with every mass set to 25 u, melted the middle of the stack at 5000 K, held it at 3200 K for 4.5 ps, cooled it to 1400 K in 9 ps and then to 100 K, and relaxed it. r²SCAN at 500 eV (PAW, Γ point, dipole correction) then relaxed it for up to 12 steps, towards 0.12 eV/Å. Atoms tagged 0 stayed where the potentials put them, and those tagged 2 moved as one body. The undoped stacks' and crystalline oxides' values were calculated beforehand in the DFT code, with the same PAW files. A threshold shift is the vacuum step of a blank, which is the same stack with a layer of HfO₂, less this stack's.", "check_against_measurements": "This method missed its check: for six elements, differences between mean shifts were 0.32 V off, where 0.25 was allowed and predicting no change gives 0.44. That supports a large change's direction, and not its size. The other quantities are unchecked. No measured shift was compared for Ag. Measured with Al alone, in other stacks: +40 mV for each 10¹⁴/cm² (Suarez-Segovia et al., IEEE Electron Device Letters), and +0.12 V for 0.56 nm of its oxide (Zheng et al., IEEE Transactions on Electron Devices, 2022).", "limits": "There is no silicon channel, gate metal or fixed charge, and the layer was put at the interface by hand. The potentials have no explicit long-range electrostatics. PET-MAD's energies favour large dipoles more than r²SCAN's do, so it probably exaggerates differences between layers. The slab's free faces can set its gap. The melt's height is fixed by an assumed volume for each oxide, which the added thickness mostly repeats.", "note": "This is one small glass. Its step scatters from glass to glass by 0.6 to 1.2 V, depending on the layer, so only the mean of many is a prediction. A state's shares are as the DFT code divides it among the atoms, and another division would give other shares.", "zero_of_the_shifts": "The blank only adds HfO₂ to HfO₂, which should shift nothing, yet its vacuum step lies 0.26 ± 0.05 V from that of the stack with no layer, for an unknown cause. So the zero of these shifts is unsure by about that much, and those from the blank were mostly more negative than the measured ones.", "threshold_shift_of_all_cells_V": {"mean": -0.353, "standard_error": 0.078, "cells": 125, "mean_from_the_stack_with_no_layer": -0.095}, "r2SCAN": {"vacuum_step_hafnia_less_silica_eV": -1.478, "slab_gap_eV": 3.757, "highest_filled_state_shares": {"O": 0.45, "Si": 0.01, "Hf": 0.02, "Al": 0.0, "Ag": 0.52}, "lowest_empty_state_shares": {"O": 0.44, "Si": 0.01, "Hf": 0.46, "Al": 0.01, "Ag": 0.09}, "threshold_shift_V": 0.06, "largest_force_left_eV_per_angstrom": 0.054, "dopants": {"Ag": {"effective_coordination_number": 3.12, "oxygen_bond_angstrom": 2.318, "share_of_its_oxygens_on_Si": 0.57, "share_of_its_oxygens_on_Hf": 0.57}, "Al": {"effective_coordination_number": 4.2, "oxygen_bond_angstrom": 1.789, "share_of_its_oxygens_on_Si": 0.61, "share_of_its_oxygens_on_Hf": 0.61}}, "Si_O_Si_bridges": 40, "oxygens_on_one_Si": 17, "O_O_bonds": 0}, "structure_from_the_learned_potentials": {"cell_angstrom": [10.5, 10.5, 29.0], "elements": "O O O O O O Si O O O O O Si Si O O Si O O Si O O Si Si O O O Si O Si Si O O O O O Si O O O Si O O Si Si Si O Si Si Si Si Si O O Si Si O O O O O Si O O Si O O O O O O O Hf O Hf Hf O Hf Hf Hf O Hf O O O O O O O Hf Hf O Hf Hf O O O O Hf O O O Hf O O O O Hf O O O O O Hf O O O Hf Hf Hf O Hf O O O Hf Hf O O O O O O O O O O Hf Hf O O O Hf O Al O Al O O Ag O Al O O O Al O Al Ag O O Al", "tags": "110111010000111101000011111101010110011010100010111110011111100110000001211121212222122121212111212211212112111221112111122221221122122221211122111111111111111111", "positions_angstrom": [[7.281, 2.329, 11.598], [10.293, 7.627, 17.663], [5.738, 10.232, 6.544], [8.996, 8.55, 14.969], [2.025, 5.995, 13.261], [5.062, 1.417, 10.399], [6.43, 6.566, 7.772], [0.052, 7.399, 12.481], [1.25, 0.537, 7.657], [0.655, 1.933, 5.536], [3.642, 8.702, 6.982], [6.142, 5.999, 9.294], [4.802, 4.544, 11.846], [5.213, 6.956, 10.242], [10.021, 1.426, 9.381], [4.256, 10.422, 15.884], [0.728, 7.141, 8.173], [2.29, 1.858, 9.675], [9.621, 7.134, 5.626], [8.644, 1.46, 8.511], [10.139, 5.967, 7.93], [3.02, 0.403, 5.864], [1.36, 7.443, 13.46], [7.714, 1.127, 12.573], [6.721, 7.319, 15.616], [7.654, 3.34, 15.218], [8.77, 8.202, 10.782], [2.178, 4.378, 13.32], [0.461, 9.756, 5.431], [7.466, 8.371, 14.602], [0.999, 1.764, 8.693], [2.222, 8.733, 12.983], [2.16, 6.698, 7.521], [0.688, 7.358, 9.805], [5.448, 3.846, 10.527], [4.944, 6.432, 7.058], [1.363, 0.512, 6.04], [7.399, 2.404, 9.123], [7.425, 10.205, 11.873], [7.773, 0.113, 8.285], [3.62, 0.874, 9.893], [8.379, 9.39, 6.114], [6.599, 1.399, 13.768], [7.14, 9.61, 7.172], [4.124, 10.233, 6.921], [3.674, 7.267, 7.693], [4.98, 2.467, 15.23], [10.28, 2.947, 6.521], [10.379, 8.123, 11.007], [7.418, 8.615, 11.605], [1.863, 10.04, 12.031], [6.302, 2.484, 10.327], [9.058, 6.826, 19.948], [0.056, 8.493, 7.577], [9.87, 8.713, 6.125], [7.585, 2.666, 16.669], [1.541, 0.825, 12.921], [0.553, 9.592, 11.153], [4.659, 6.118, 11.491], [7.352, 7.892, 13.059], [0.752, 1.328, 17.808], [9.252, 5.818, 6.574], [8.962, 2.128, 7.059], [6.094, 8.214, 10.766], [10.275, 0.95, 16.546], [9.746, 4.379, 5.93], [3.961, 7.389, 9.288], [6.796, 8.162, 7.835], [7.65, 5.815, 6.98], [4.055, 0.388, 8.415], [0.745, 3.134, 7.837], [3.108, 10.293, 10.994], [5.307, 6.611, 22.039], [9.013, 2.142, 17.318], [7.838, 0.287, 18.317], [3.988, 3.897, 16.324], [5.306, 2.727, 23.512], [6.673, 7.956, 19.36], [3.556, 4.023, 23.142], [2.563, 0.242, 16.962], [1.807, 2.728, 23.514], [7.058, 9.274, 23.14], [0.057, 0.244, 21.754], [7.056, 2.773, 21.558], [9.247, 10.202, 17.032], [5.309, 7.979, 23.51], [5.306, 10.42, 23.564], [2.68, 4.054, 14.83], [3.554, 2.772, 21.557], [10.293, 8.5, 19.53], [3.557, 9.274, 23.14], [6.556, 9.291, 17.8], [7.054, 4.023, 23.142], [9.312, 5.659, 18.293], [5.262, 9.102, 20.12], [4.24, 4.018, 18.62], [3.557, 0.245, 21.75], [2.718, 8.679, 17.322], [8.804, 6.61, 22.04], [0.06, 8.024, 21.553], [3.154, 2.224, 17.237], [8.821, 1.37, 19.84], [0.057, 9.271, 23.141], [0.372, 4.359, 18.444], [3.558, 5.496, 21.753], [2.185, 6.867, 19.807], [5.522, 2.029, 19.888], [1.806, 6.609, 22.038], [8.584, 4.127, 19.565], [7.252, 6.294, 18.154], [5.788, 4.339, 13.085], [8.807, 7.978, 23.511], [8.806, 10.42, 23.569], [6.602, 3.951, 19.729], [4.685, 7.512, 18.225], [8.768, 5.413, 16.351], [0.057, 2.771, 21.56], [5.074, 8.549, 16.326], [10.381, 2.618, 19.329], [3.607, 2.18, 19.271], [0.041, 1.912, 15.265], [5.308, 1.36, 22.039], [3.558, 8.023, 21.555], [1.806, 5.169, 23.565], [5.306, 5.169, 23.566], [3.671, 5.904, 18.921], [1.806, 1.36, 22.041], [8.808, 2.729, 23.515], [6.814, 1.202, 16.653], [5.542, 5.002, 16.048], [8.803, 5.169, 23.568], [7.055, 5.496, 21.752], [3.593, 0.225, 18.706], [7.06, 8.024, 21.554], [1.806, 7.978, 23.509], [7.059, 0.248, 21.752], [1.807, 10.419, 23.567], [3.356, 8.874, 19.525], [0.056, 4.023, 23.144], [0.831, 10.13, 15.989], [5.489, 5.909, 20.008], [8.435, 9.259, 19.497], [8.808, 1.361, 22.043], [0.054, 5.496, 21.754], [10.277, 8.635, 16.122], [0.745, 3.591, 13.156], [2.504, 7.245, 16.214], [3.901, 7.496, 15.249], [9.215, 1.331, 13.003], [0.95, 3.894, 16.37], [1.443, 9.517, 19.698], [0.278, 1.863, 13.503], [2.817, 5.716, 17.076], [1.055, 7.545, 15.131], [1.741, 2.003, 19.993], [5.725, 0.769, 15.251], [3.306, 3.97, 12.222], [7.025, 5.793, 16.458], [9.644, 4.688, 14.443], [6.806, 3.501, 17.794], [6.393, 9.58, 14.934], [6.231, 3.154, 14.198]]}, "structure_after_r2SCAN": {"cell_angstrom": [10.5, 10.5, 29.0], "elements": "O O O O O O Si O O O O O Si Si O O Si O O Si O O Si Si O O O Si O Si Si O O O O O Si O O O Si O O Si Si Si O Si Si Si Si Si O O Si Si O O O O O Si O O Si O O O O O O O Hf O Hf Hf O Hf Hf Hf O Hf O O O O O O O Hf Hf O Hf Hf O O O O Hf O O O Hf O O O O Hf O O O O O Hf O O O Hf Hf Hf O Hf O O O Hf Hf O O O O O O O O O O Hf Hf O O O Hf O Al O Al O O Ag O Al O O O Al O Al Ag O O Al", "tags": "110111010000111101000011111101010110011010100010111110011111100110000001211121212222122121212111212211212112111221112111122221221122122221211122111111111111111111", "positions_angstrom": [[7.368, 2.23, 11.554], [10.616, 7.459, 17.602], [5.738, 10.232, 6.544], [9.278, 8.383, 14.906], [2.199, 5.853, 13.225], [5.064, 1.455, 10.398], [6.43, 6.566, 7.772], [0.21, 7.268, 12.464], [1.25, 0.537, 7.657], [0.655, 1.933, 5.536], [3.642, 8.702, 6.982], [6.142, 5.999, 9.294], [4.958, 4.516, 11.865], [5.226, 6.95, 10.248], [10.022, 1.422, 9.378], [4.559, 10.256, 15.836], [0.728, 7.141, 8.173], [2.286, 1.832, 9.688], [9.621, 7.134, 5.626], [8.644, 1.46, 8.511], [10.139, 5.967, 7.93], [3.02, 0.403, 5.864], [1.543, 7.306, 13.41], [7.901, 1.031, 12.483], [7.017, 7.144, 15.555], [7.898, 3.206, 15.16], [8.88, 8.075, 10.74], [2.376, 4.243, 13.292], [0.461, 9.756, 5.431], [7.742, 8.218, 14.551], [0.999, 1.764, 8.693], [2.399, 8.587, 12.898], [2.16, 6.698, 7.521], [0.777, 7.314, 9.794], [5.615, 3.864, 10.538], [4.944, 6.432, 7.058], [1.363, 0.512, 6.04], [7.412, 2.409, 9.091], [7.603, 10.112, 11.792], [7.773, 0.113, 8.285], [3.638, 0.872, 9.886], [8.379, 9.39, 6.114], [6.849, 1.271, 13.73], [7.14, 9.61, 7.172], [4.124, 10.233, 6.921], [3.674, 7.267, 7.693], [5.243, 2.318, 15.191], [10.28, 2.947, 6.521], [10.481, 8.03, 11.019], [7.54, 8.52, 11.558], [1.996, 9.916, 12.002], [6.356, 2.456, 10.319], [9.436, 6.636, 19.895], [0.056, 8.493, 7.577], [9.87, 8.713, 6.125], [7.889, 2.512, 16.607], [1.737, 0.693, 12.917], [0.631, 9.507, 11.192], [4.736, 6.086, 11.512], [7.552, 7.785, 13.004], [1.056, 1.168, 17.736], [9.252, 5.818, 6.574], [8.962, 2.128, 7.059], [6.166, 8.171, 10.773], [10.561, 0.788, 16.487], [9.746, 4.379, 5.93], [3.961, 7.389, 9.288], [6.796, 8.162, 7.835], [7.65, 5.815, 6.98], [4.055, 0.388, 8.415], [0.745, 3.134, 7.837], [3.189, 10.213, 10.927], [5.674, 6.4, 21.98], [9.314, 1.978, 17.258], [8.142, 0.128, 18.274], [4.246, 3.735, 16.276], [5.673, 2.516, 23.453], [7.024, 7.799, 19.304], [3.923, 3.812, 23.083], [2.866, 0.069, 16.917], [2.174, 2.517, 23.456], [7.425, 9.063, 23.081], [0.424, 0.033, 21.695], [7.423, 2.562, 21.499], [9.545, 10.031, 16.972], [5.676, 7.768, 23.451], [5.673, 10.208, 23.505], [2.912, 3.894, 14.785], [3.921, 2.561, 21.498], [10.637, 8.318, 19.479], [3.924, 9.063, 23.081], [6.884, 9.134, 17.748], [7.421, 3.812, 23.083], [9.647, 5.493, 18.226], [5.614, 8.93, 20.08], [4.535, 3.835, 18.566], [3.924, 0.034, 21.692], [3.02, 8.511, 17.281], [9.171, 6.398, 21.981], [0.427, 7.813, 21.495], [3.462, 2.039, 17.186], [9.182, 1.188, 19.783], [0.424, 9.06, 23.082], [0.707, 4.184, 18.392], [3.925, 5.285, 21.694], [2.54, 6.674, 19.757], [5.889, 1.834, 19.817], [2.173, 6.398, 21.979], [8.929, 3.958, 19.527], [7.606, 6.161, 18.092], [5.942, 4.272, 13.107], [9.174, 7.767, 23.452], [9.173, 10.209, 23.51], [6.965, 3.76, 19.695], [5.021, 7.357, 18.171], [9.066, 5.228, 16.3], [0.424, 2.56, 21.501], [5.38, 8.383, 16.275], [10.733, 2.447, 19.28], [3.96, 1.989, 19.211], [0.242, 1.731, 15.186], [5.675, 1.149, 21.981], [3.925, 7.812, 21.496], [2.173, 4.958, 23.506], [5.673, 4.958, 23.508], [4.017, 5.732, 18.838], [2.173, 1.148, 21.983], [9.175, 2.518, 23.456], [7.115, 1.053, 16.598], [5.814, 4.845, 16.084], [9.17, 4.958, 23.509], [7.422, 5.284, 21.694], [3.929, 0.036, 18.653], [7.427, 7.813, 21.496], [2.173, 7.767, 23.45], [7.426, 0.036, 21.693], [2.174, 10.208, 23.509], [3.704, 8.695, 19.48], [0.422, 3.812, 23.085], [1.131, 9.975, 15.933], [5.839, 5.719, 19.943], [8.779, 9.091, 19.433], [9.175, 1.15, 21.984], [0.421, 5.285, 21.695], [10.547, 8.497, 16.08], [0.949, 3.456, 13.111], [2.787, 7.098, 16.15], [4.188, 7.361, 15.191], [9.412, 1.28, 12.856], [1.188, 3.737, 16.287], [1.787, 9.332, 19.668], [0.467, 1.737, 13.436], [3.112, 5.573, 17.019], [1.32, 7.41, 15.087], [2.099, 1.809, 19.928], [6.01, 0.62, 15.213], [3.492, 3.857, 12.185], [7.322, 5.627, 16.419], [9.891, 4.545, 14.383], [7.149, 3.346, 17.762], [6.703, 9.439, 14.906], [6.463, 3.032, 14.143]]}, "run_times": ["melt and quench of 2 cells with the learned potential PET-MAD, 64 runs (162 atoms): 2,179 to 6,500 s each on 4 vCPUs (AMD EPYC, Intel Xeon).", "r²SCAN relaxation, 127 runs (162 atoms): 92 to 948 s each on 16 vCPUs (AMD EPYC, Intel Xeon).", "HSE06 single point, 4 runs (162 atoms): 328 to 1,134 s each on 16 vCPUs (AMD EPYC, Intel Xeon)."]}